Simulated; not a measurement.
{"formula": "BaNiO3", "space_group": "P6_3/mmc", "property": "point defect", "of": {"defect": "La on Ba's site"}, "method": {"name": "HSE06 supercell at one k-point, with the atoms held where r²SCAN left them after a search in PBEsol, and corrected for its size", "program": "VASP 6.6.1, with our DFT code for the band gap and the permittivities, and pydefect 0.10.1 for the correction", "known_error": "Twenty donors' levels were 0.13 eV from measured ones on average, but the eight deeper than 0.1 eV were 0.3 off and the worst 1.2."}, "notes": ["Charges from +1 to −1 were calculated, in a supercell of 60 atoms whose images lie 9.6 Å apart. There, at one mean-value k-point, away from Γ, VASP relaxed eight defect structures with PBEsol, and then, with r²SCAN, the best at each charge that the defect held. A relaxation stops, often at its first step in the second functional, once it is predicted to gain under 4 meV more in the first or 8 meV in the second, and that gain is counted. One that runs out of steps may have up to 50 meV left. The size correction (after Kumagai and Oba) uses a static permittivity of 12 to 103 by axis.", "Only the nearest neighbours are listed, so longer bonds may be left out. The host's Ni may turn high-spin beside a defect, which wasn't sought, so lower states may have been missed.", "In such a compound of Ni, HSE06's gap may be too wide as well as too narrow, and the levels' depths err with it.", "The remaining notes are on the crystal's structure and ground state.", "The gap in r²SCAN is typically 20 to 30% too narrow, by our tests."], "caution": "Some of these results are doubtful; see the notes after them.", "structure": {"cell": {"a": 5.65, "c": 4.779}, "sites": [["Ba", "2c", "1/3", "2/3", 0.25], ["Ni", "2a", 0, 0, 0], ["O", "6h", 0.8533, 0.7066, 0.25]], "relaxed_in": "r²SCAN", "starting_structure": "a measured one from the Crystallography Open Database"}, "values": {"host_band_gap_eV": 3.25, "stable_charges": null, "transition_levels": [{"charges": "+1/0", "above_valence_band_eV": null, "below_conduction_band_eV": null}]}, "ground_state": {"method": "r²SCAN", "program": "our DFT code", "energy_above_hull_meV_per_atom": 0, "magnetic_order": "none"}, "notes_on_the_results": {"notes": ["VASP then ran HSE06 on two of the defect's structures and on the perfect cell, with the atoms held. Those are the states that were stable in r²SCAN or might become so, and the hybrid hasn't tested any other charge. The valence-band top is the perfect cell's highest level, moved by r²SCAN's step from its k-point to the true top, and the gap of 3.3 eV is HSE06's by our DFT code.", "In a hybrid, at least one of this crystal's defects came out stable throughout the gap with its spin spread over many atoms. So the host's own atoms probably take moments in any cell that has spin, which then lies far too low beside those that were run without it. No charge or level here is settled.", "The study in r²SCAN has these doubts. An electron traps itself beside it by 0.72 eV, and in the perfect crystal by 0.64 eV, so the defect hardly binds it, and the energy and levels at a charge of 0 aren't counted. The hybrid ran only on its structures, so a level beside a charge of 0 isn't settled here either.", "As the Fermi level rises through the gap, the defect's charge seems to go from +1 to 0. (+1/0) isn't settled, and came out 1.98 eV above the valence-band top and 1.27 eV below the conduction-band bottom. No negative state was found to be stable in the gap (but no starting structure put a second electron into the first one's distortion).", "Counting from the valence-band top, the study from r²SCAN's energies, in the same gap, has (+1/0) at 2.53 eV. That study's energy at a charge of 0 isn't plain r²SCAN's, whose self-interaction tends to spread a carrier. The trapped electron's energy is taken from its orbital, as calculated in the same structure without that carrier. Not all of that study's levels are settled.", "At a charge of +1, it has 9 O at 2.59 to 2.73 Å, where Ba had 12 O at 2.83 to 3.01 Å (of which 3 O are now 3.36 Å away), and lies 0.4 Å off the site. At a charge of 0, with one unpaired electron and 73% of the atoms' spin on one Ni, it has 9 O at 2.56 to 2.83 Å, where Ba had 12 O at 2.83 to 3.01 Å (of which 3 O are now 3.35 to 3.44 Å away), and lies 0.5 Å off the site.", "With self-interaction taken out, the study in r²SCAN traps an electron 0.72 eV from the conduction-band bottom, at a charge of 0. Methods can differ by half an eV or more on such a carrier, even on one structure.", "Where La has a partly filled d or f shell, its levels are less sure, since its structures and spins are r²SCAN's, and a hybrid too can misplace such a shell. At a charge of −1 the extra electrons spread widely from each of the search's usual starting structures that settled in PBEsol, whose conduction band lies too low. So four distorted starting structures were relaxed again at a k-point where that band lies 0.09 eV higher. None gave a settled structure with those electrons localised in the gap. A DX centre isn't ruled out."]}, "run_times": {"this_property": ["Our DFT code, r²SCAN single point (10 atoms, 80 k-points): 6 s on 4 vCPUs (AMD EPYC).", "Our DFT code, HSE06 single point with band energies (10 atoms, 80 k-points, bands at 2 k-points): 32 s on 16 vCPUs (AMD EPYC).", "Our DFT code, r²SCAN single point with band energies (10 atoms, 150 k-points, bands at 4 k-points): 6 s on 4 vCPUs (AMD EPYC).", "Our DFT code, r²SCAN DFPT Γ-point phonons, permittivity and Born charges with their ground state (10 atoms, 150 k-points, further k-points of its own for the field's response): 18 s on 16 vCPUs (AMD EPYC).", "Our DFT code, r²SCAN DFPT Γ-point phonons with their ground state (10 atoms, 576 k-points): 37 s on 16 vCPUs (AMD EPYC).", "pydefect, finite-size charge corrections, 15 runs: 2 to 4 s each on 4 vCPUs, summing to 43 s.", "Its runs, timed or not, include those on the perfect crystal, and the semilocal search for the defect's structures."]}}